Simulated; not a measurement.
{"material": "amorphous Al₄₃Sc₂₉Hf₂₈ oxide", "family": "amorphous high-κ oxides", "design": {"base": "Al", "second": "Sc", "second_percent": 29, "third": "Hf", "third_percent": 28, "fourth": null, "fourth_percent": 0, "nitrogen": 0}, "nominal_atomic_percent": {"Al": 16.29, "Hf": 10.61, "O": 62.12, "Sc": 10.98}, "method": "One cell of this glass, which learned potentials quenched from the melt and DFT then relaxed. One cell's values scatter about the glass's. Springs kept the hot anions from pairing. So fast a quench leaves more disorder than a real glass has, and the composition may really crystallise or unmix. VASP then calculated the cells in r²SCAN+rVV10 at one k-point, without spin. A cell counts as relaxed if no force is over 0.15 eV/Å. A learned potential proposes how the ions follow a strain or a field, and directions in which it slides are pinned. That can leave one cell's modulus a fifth too high. The moduli are Voigt's averages, an upper bound. Neighbours are counted within 1.32 times the cation's usual distance to its three nearest anions, and their means are over the cations. The mean bond length averages each kind of bond's median. The formation energy is from the elements' crystals and molecules, whose runs had their own cutoff and k-meshes, with no correction. The electrons' responses are plain r²SCAN's. The spectrum is of independent electrons on a finer mesh, with the empty bands raised by HSE06's shift. Tauc's line is fitted where α is 30,000 to 200,000 per cm, and no gap is given where it ends well below the cells' lowest transitions. The index is at 633 nm, from ε∞ in a finite field, with that spectrum's dispersion.", "check_against_measurements": {"summary": "Against measurements on dense films and bulk glasses of oxides and oxynitrides, this method's mean error, and its root-mean-square error in a change, were: density 1% low and 5% (45 cases); Young's modulus 18% low and 21% (29 cases); index 1% high and 3% (34 cases); dielectric constant κ 3% low and 37% (76 cases); Tauc gap 13% low and 23% (31 cases, and 1 with no value). Over amorphous materials of all sorts, they were 1% high and 2% for 50 bond lengths, and 1% high and 13% for 53 coordination numbers. No formation energy or thermal conductivity was compared.", "properties": {"density": {"bar": "met", "least_change_taken_as_resolved": "12%"}, "Young's modulus": {"bar": "missed, with an error in a change of 21% (23% among films), against a bar of 11% and 64% for predicting no change", "least_change_taken_as_resolved": "26%"}, "refractive index": {"bar": "missed, with an error in a change of 4.1% among films, against a bar of 3.5% and 19% for predicting no change", "least_change_taken_as_resolved": "7%"}, "dielectric constant κ": {"bar": "missed, with an error in a change of 37% (45% among films), against a bar of 15% and 90% for predicting no change", "least_change_taken_as_resolved": "57%"}, "Tauc gap": {"bar": "missed, with an error in a change of 23%, against a bar of 9% and 39% for predicting no change", "least_change_taken_as_resolved": "26%"}, "mean bond length": {"bar": "missed, with an error in a change of 2.7% among films, against a bar of 2% and 22% for predicting no change", "least_change_taken_as_resolved": "4%"}, "mean coordination number": {"bar": "missed, with an error in a change of 13% (15% among films), against a bar of 10% and 69% for predicting no change", "least_change_taken_as_resolved": "17%"}}}, "atoms_in_the_cell": {"Al": 16, "Hf": 11, "O": 64, "Sc": 12}, "density_g_per_cm3": 5.35, "youngs_modulus_gpa": 127.943, "mean_coordination": 5.564, "mean_bond_length_angstrom": 2.006, "formation_energy_ev_per_atom": -3.554, "static_dielectric_constant": 15.571, "refractive_index": 1.915, "tauc_gap_ev": 5.848, "bulk_modulus_gpa": 105.241, "shear_modulus_gpa": 49.308, "electronic_dielectric_constant": 3.577, "hse06_gap_between_levels_at_gamma_ev": 5.668, "failures": [], "structure_from_the_learned_potential": {"cubic_cell_side_angstrom": 10.705, "positions_angstrom": {"Al": [[10.325, 8.376, 10.558], [8.569, 7.309, 3.792], [5.44, 8.935, 6.229], [8.262, 3.121, 9.244], [0.376, 9.477, 7.614], [3.151, 7.368, 1.272], [1.456, 2.402, 0.166], [5.924, 6.669, 2.299], [9.087, 10.174, 2.742], [5.894, 4.401, 0.218], [2.126, 4.457, 2.229], [3.161, 1.317, 2.636], [9.71, 6.469, 6.534], [3.936, 7.93, 4.024], [8.663, 4.257, 2.657], [8.346, 2.086, 4.162]], "Hf": [[8.116, 8.499, 7.335], [6.673, 8.707, 0.414], [8.592, 6.002, 10.224], [3.613, 8.704, 8.924], [5.858, 6.318, 8.754], [0.509, 0.926, 5.261], [2.045, 6.678, 6.846], [5.585, 2.816, 6.788], [1.03, 9.191, 3.179], [9.33, 0.464, 10.037], [8.229, 0.863, 6.985]], "O": [[5.616, 8.381, 9.398], [2.915, 1.603, 0.766], [7.35, 3.01, 2.903], [4.972, 3.867, 4.908], [4.346, 2.527, 8.392], [9.72, 4.316, 9.396], [5.597, 2.691, 0.647], [8.564, 8.171, 10.53], [9.706, 3.134, 3.544], [8.42, 10.376, 1.088], [7.872, 6.712, 8.338], [0.51, 6.454, 5.596], [8.097, 10.207, 8.641], [1.597, 9.675, 5.006], [1.643, 4.724, 3.869], [8.189, 2.022, 10.656], [0.361, 1.08, 0.141], [2.576, 7.798, 2.921], [1.325, 0.378, 7.066], [7.322, 7.71, 2.544], [9.555, 1.867, 8.412], [4.743, 9.417, 4.632], [6.924, 9.967, 6.197], [7.143, 4.47, 9.635], [9.388, 1.704, 5.573], [10.532, 0.26, 3.405], [2.502, 5.745, 1.09], [5.158, 6.651, 3.889], [1.908, 8.521, 7.702], [3.304, 3.222, 2.747], [1.403, 5.393, 8.316], [4.339, 9.694, 7.298], [0.965, 2.988, 5.93], [6.627, 6.575, 0.08], [3.107, 4.81, 6.427], [3.822, 6.719, 8.214], [3.234, 10.592, 9.554], [4.866, 7.85, 1.491], [2.326, 1.435, 4.334], [4.513, 1.325, 5.849], [4.594, 5.018, 9.917], [7.763, 0.481, 3.42], [3.473, 7.349, 5.602], [0.945, 3.72, 1.168], [9.009, 5.606, 3.75], [9.642, 4.709, 6.644], [5.849, 10.631, 0.334], [0.357, 9.125, 1.229], [9.681, 10.077, 6.608], [10.569, 6.681, 10.477], [0.072, 9.67, 9.407], [2.43, 10.404, 2.294], [6.997, 1.943, 5.447], [5.736, 4.992, 1.891], [5.001, 1.25, 2.918], [2.589, 8.318, 10.645], [6.063, 7.432, 6.784], [1.743, 3.248, 9.365], [8.65, 4.95, 1.135], [7.133, 2.306, 8.003], [5.636, 4.78, 7.335], [10.055, 7.819, 7.655], [9.669, 8.604, 3.37], [8.489, 7.419, 5.592]], "Sc": [[5.878, 0.457, 4.528], [0.946, 5.109, 10.307], [3.377, 4.364, 8.485], [6.927, 1.276, 1.391], [5.325, 3.379, 2.97], [0.158, 3.546, 7.813], [1.853, 10.303, 0.325], [4.493, 1.341, 10.115], [3.056, 10.626, 6.121], [4.874, 5.81, 5.761], [2.771, 3.399, 4.913], [10.581, 4.506, 4.791]]}}, "structure_relaxed_by_dft": {"cubic_cell_side_angstrom": 10.711, "positions_angstrom": {"Al": [[10.334, 8.379, 10.556], [8.572, 7.317, 3.809], [5.456, 8.934, 6.226], [8.269, 3.122, 9.251], [0.372, 9.485, 7.623], [3.159, 7.374, 1.262], [1.468, 2.404, 0.163], [5.943, 6.67, 2.272], [9.092, 10.178, 2.748], [5.893, 4.393, 0.208], [2.12, 4.467, 2.227], [3.169, 1.325, 2.632], [9.684, 6.463, 6.58], [3.947, 7.929, 4.018], [8.666, 4.252, 2.666], [8.349, 2.077, 4.177]], "Hf": [[8.123, 8.518, 7.369], [6.683, 8.715, 0.393], [8.605, 6.0, 10.229], [3.623, 8.695, 8.92], [5.87, 6.313, 8.75], [0.524, 0.948, 5.239], [2.034, 6.682, 6.853], [5.588, 2.817, 6.79], [1.035, 9.197, 3.179], [9.341, 0.473, 10.047], [8.225, 0.862, 6.994]], "O": [[5.627, 8.379, 9.383], [2.932, 1.608, 0.76], [7.349, 3.009, 2.922], [4.97, 3.861, 4.916], [4.347, 2.532, 8.39], [9.725, 4.307, 9.406], [5.598, 2.687, 0.645], [8.572, 8.175, 10.509], [9.707, 3.129, 3.562], [8.436, 10.384, 1.091], [7.897, 6.682, 8.321], [0.483, 6.445, 5.627], [8.082, 10.227, 8.669], [1.601, 9.706, 5.003], [1.629, 4.737, 3.866], [8.191, 2.028, 10.666], [0.374, 1.085, 0.134], [2.589, 7.818, 2.91], [1.295, 0.394, 7.071], [7.334, 7.719, 2.541], [9.552, 1.868, 8.424], [4.765, 9.403, 4.629], [6.925, 9.978, 6.221], [7.146, 4.472, 9.639], [9.395, 1.686, 5.582], [10.541, 0.263, 3.399], [2.502, 5.753, 1.092], [5.161, 6.644, 3.868], [1.917, 8.545, 7.688], [3.297, 3.232, 2.746], [1.399, 5.39, 8.319], [4.344, 9.68, 7.291], [0.966, 3.001, 5.928], [6.64, 6.578, 0.078], [3.098, 4.826, 6.424], [3.816, 6.715, 8.206], [3.249, 10.591, 9.553], [4.877, 7.853, 1.468], [2.34, 1.453, 4.329], [4.518, 1.313, 5.862], [4.603, 5.026, 9.915], [7.77, 0.48, 3.429], [3.459, 7.338, 5.585], [0.95, 3.72, 1.163], [8.994, 5.604, 3.768], [9.647, 4.699, 6.671], [5.858, 10.64, 0.33], [0.364, 9.127, 1.226], [9.655, 10.063, 6.65], [10.58, 6.683, 10.472], [0.078, 9.68, 9.415], [2.417, 10.433, 2.295], [7.002, 1.937, 5.459], [5.737, 4.989, 1.876], [4.998, 1.26, 2.926], [2.592, 8.319, 10.639], [6.06, 7.428, 6.789], [1.748, 3.246, 9.367], [8.659, 4.955, 1.148], [7.134, 2.315, 8.015], [5.609, 4.779, 7.342], [10.066, 7.824, 7.677], [9.678, 8.609, 3.381], [8.495, 7.431, 5.61]], "Sc": [[5.868, 0.459, 4.535], [0.954, 5.115, 10.311], [3.387, 4.376, 8.476], [6.934, 1.28, 1.392], [5.321, 3.39, 2.967], [0.165, 3.524, 7.83], [1.86, 10.312, 0.316], [4.507, 1.337, 10.106], [3.043, 10.634, 6.164], [4.873, 5.814, 5.755], [2.768, 3.417, 4.913], [10.579, 4.516, 4.813]]}}, "run_times": ["melt and quench on the learned potential PET-MAD-S 1.6 (with VASP's single points, to correct its pressure), 6 runs (98 to 103 atoms): 6,116 to 10,723 s each on 4 vCPUs (AMD EPYC).", "r²SCAN+rVV10 relaxation in VASP, 6 runs (98 to 103 atoms): 355 to 1,114 s each on 16 vCPUs (AMD EPYC, Intel Xeon).", "r²SCAN response to a field in VASP, 4 runs (103 atoms): 1,200 to 1,422 s each on 16 vCPUs (AMD EPYC, Intel Xeon).", "r²SCAN+rVV10 force constants in VASP, 4 runs (103 atoms): 519 to 1,603 s each on 16 vCPUs (AMD EPYC, Intel Xeon).", "r²SCAN+rVV10 elastic constants in VASP, 6 runs (98 to 103 atoms): 1,021 to 2,750 s each on 16 vCPUs (AMD EPYC, Intel Xeon).", "HSE06 levels in VASP, 4 runs (103 atoms): 141 to 280 s each on 16 vCPUs (AMD EPYC, Intel Xeon).", "r²SCAN optical spectrum in VASP, 4 runs (103 atoms): 685 to 871 s each on 16 vCPUs (AMD EPYC, Intel Xeon)."]}